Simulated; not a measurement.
{"fragment": "HF", "formula": "HF", "face": "TiN(100)", "about": "Part of a network of reactions for the thermal atomic layer deposition of TiN on itself. The slab was cut from the crystal at rev-vdW-DF2's lattice (a = 4.230 Å), and is 6.4 Å thick, with its lowest 50% of atoms held and N and Ti outermost. In rev-vdW-DF2 it had the lowest surface energy of 6 endings with the film's own formula, of 6 low-index faces that aren't polar, each in its smallest cell. In rev-vdW-DF2's tests of this slab with Cl, CO and an adatom, a finer k-mesh than the energies' moved an energy of adsorption by up to 0.03 eV (1.4%), a wider cell (where the site was the same) by 0.010 eV (0.5%), and more held layers by 0.12 eV (6.2%), where the percentages are of those energies' mean size. Its low work function can bring the program's warning of density in the vacuum, but 7.5 Å more vacuum moved the energies of NH₃, NH₂ and Br by under 0.001 eV (0.1% of their binding). Vibrations are taken on a rigid slab, so by the reduced mass the stretch of a bond to one of its N, other than H's, can be a quarter or more too low.", "method": "Plane-wave PAW DFT. rev-vdW-DF2 made the structures and vibrations, from starts that learned potentials proposed, and r²SCAN+rVV10, optB88-vdW and RPBE are single points on those structures. optB88-vdW is close kin to rev-vdW-DF2, so their agreement shows little, and RPBE has no dispersion, so it binds large fragments too weakly. A star marks what is adsorbed. Each fragment is alone in its cell on a clean face, where a film that grows is crowded and rough. Energies are electronic, with no zero-point energy unless they say so. The slab is Ti48N48, with its lowest 48 atoms held, in a cell of 1.07 nm² by 22.5 Å, with a dipole correction. Its k-mesh is 2×2 shifted for structures and 3×3 for energies, which are extrapolated from a Gaussian smearing of 0.2 eV. Each energy had a search for lower electronic states. rev-vdW-DF2's also tested for a magnet, and the other methods have spin only where it found one. Free molecules and solids were relaxed in rev-vdW-DF2 too, in cells and meshes of their own, and each method has one cutoff for them and the slab. Atoms count as bonded within 1.22 times the sum of their covalent radii plus 0.1 Å, and hollows of different stacking aren't told apart. Wavenumbers are with the slab held still, so by the reduced mass the stretch of a bond to one of its atoms is too low, by up to about half where that atom is much the lighter.", "search": "The learned potential PET-MAD relaxed 32 starts, which were made by docking it at random sites. It then tried 16 changes to the lowest. Another learned potential relaxed 48 more starts. DFT relaxed 2 of the proposed structures.", "known_errors": ["Against 9 binding energies of H, O and small molecules on Ru, Rh and Ir, derived from measurements, the mean absolute error was 0.33 eV (29% of the mean size) in rev-vdW-DF2, 0.49 (43%) in r²SCAN+rVV10, 0.33 (29%) in optB88-vdW and 0.29 (25%) in RPBE. In rev-vdW-DF2, all of them were too strong. RPBE's error is mostly that of NH₃ and two alkanes, which it binds too weakly or not at all. In rev-vdW-DF2, 7 differences between them of over 0.2 eV (0.61 on average) were 25% off, and 100% had the right sign. So rev-vdW-DF2 missed our pass mark (0.2 eV and 25%, with differences under 50% off and 85% right in sign). Trends between faces are barely tested. No measured case had a halogen, a precursor or a large ligand, or was on Mo or a compound.", "A random 75 early fragments were searched again, about three times as hard and from another seed. In rev-vdW-DF2 that found a state over 0.1 eV lower (3% of a mean formation energy) in 6 of them, by at most 0.8 eV. The larger ones among them had had about 50 to 65 starts on PET-MAD, where later ones have 112."], "outcome": "No minimum was found in which it stays whole. In rev-vdW-DF2 the lowest of its starts relaxed to F* + H*.", "run_times": ["a search for a fragment's poses with the learned potential PET-MAD (98 atoms): 110 s on 16 vCPUs (AMD EPYC).", "relaxations with a learned potential, and not DFT (98 atoms): 8 s on one shared H100.", "rev-vdW-DF2 relaxation of a slab, 3 runs (96 to 98 atoms): 72 to 358 s each on 16 vCPUs (Intel Xeon).", "rev-vdW-DF2 single point on a slab, with a search for lower electronic states, 2 runs (96 atoms): 50 to 317 s each on 16 vCPUs (AMD EPYC, Intel Xeon).", "r²SCAN+rVV10 single point on a slab, with a search for lower electronic states (96 atoms): 131 s on 16 vCPUs (AMD EPYC).", "optB88-vdW single point on a slab, with a search for lower electronic states (96 atoms): 105 s on 16 vCPUs (Intel Xeon).", "RPBE single point on a slab, with a search for lower electronic states (96 atoms): 47 s on 16 vCPUs (Intel Xeon)."]}